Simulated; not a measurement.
{"formula": "Sb4Te3Se3", "space_group": "Cm", "property": "band gap", "method": {"name": "HSE06, without phonons or spin–orbit coupling, but for the values that name the coupling", "program": "dft"}, "notes": ["The change that spin–orbit coupling makes to the gap is from HSE06 made self-consistent with it.", "In our tests on 16 gaps under 4 eV, HSE06 with the coupling was 0.2 eV narrower than measured on average, and it can be 1 eV narrower in an ionic crystal."], "caution": "Some of these results are doubtful; see the notes after them.", "structure": {"cell": {"a": 20.249, "b": 4.159, "c": 7.199, "beta": 96.97}, "sites": [["Sb", "2a", 0, 0, 0], ["Sb", "2a", 0.18, 0, 0.3885], ["Sb", "2a", 0.4971, 0, 0.4998], ["Sb", "2a", 0.6774, 0, 0.8991], ["Te", "2a", 0.4119, 0, 0.807], ["Te", "2a", 0.7654, 0, 0.5897], ["Te", "2a", 0.9111, 0, 0.3008], ["Se", "2a", 0.0897, 0, 0.6987], ["Se", "2a", 0.253, 0, 0.088], ["Se", "2a", 0.5885, 0, 0.1969]], "relaxed_in": "r²SCAN+rVV10", "starting_structure": "a calculated one from the Materials Project"}, "values": {"band_gap_eV": 0.31, "gap_type": "direct", "valence_top_at": "Γ", "conduction_bottom_at": "Γ", "least_direct_gap_eV": 0.31, "band_gap_with_spin_orbit_eV": 0.0}, "measured": ["Measured on Sb2Se1.5Te1.5 (alloy): optical gap 0.09 eV (optical properties)."], "ground_state": {"method": "r²SCAN+rVV10", "program": "dft", "energy_above_hull_meV_per_atom": 3, "band_gap_eV": 0.23, "band_gap_with_spin_orbit_eV": 0.0, "magnetic_order": "none"}, "notes_on_the_results": {"notes": ["With the coupling, any gap is under 0.05 eV."], "on_the_method": {"known_error": "In our tests on 27 semiconductors to which it gave under 1 eV, HSE06 missed the measured gap by 0.2 eV on average."}}, "run_times": {"this_property": ["HSE06 single point with band energies, 9 runs (10 atoms): from 22 s (15 k-points, bands at 5 k-points) to 76 s (64 k-points, bands at 5 k-points) on 16 vCPUs, summing to 7.3 min.", "HSE06+SOC single point with band energies, 5 runs (10 atoms, 36 k-points): from 5.9 min (bands at 15 k-points) to 18 min (bands at 14 k-points) on 32 vCPUs, summing to 43 min.", "Together these used 25 vCPU-hours."]}}